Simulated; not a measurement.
{"formula": "Sr2Mn2O5", "space_group": "P4/mmm", "property": "band gap", "method": {"name": "HSE06, without phonons or spin–orbit coupling", "program": "dft", "known_error": "In our tests on 44 magnetic insulators of 3d metals, HSE06 missed the measured gap, mostly an edge of absorption, by 0.7 eV on average, and was usually too wide."}, "notes": ["Whether the gap is direct is judged in the zone of the magnetic cell, which is twice as large as the crystal's primitive cell and folds its bands.", "HSE06 can hold up moments and open a false gap in a compound that is really a metal, as many with one d electron or a mixed valence are.", "The remaining notes are on the crystal's structure and ground state.", "r²SCAN+U can choose the wrong magnetic order, or give one to a crystal that really has none."], "caution": "The crystal's structure or ground state is in some doubt; see the notes after the results.", "structure": {"cell": {"a": 5.637, "c": 3.635}, "sites": [["Sr", "2e", 0, 0.5, 0.5], ["Mn", "1a", 0, 0, 0], ["Mn", "1c", 0.5, 0.5, 0], ["O", "1b", 0, 0, 0.5], ["O", "4j", 0.264, 0.264, 0]], "relaxed_in": "r²SCAN+U (U = 1.7 eV on Mn)", "starting_structure": "a calculated one from the Materials Project"}, "values": {"band_gap_eV": 1.2, "gap_type": "indirect", "least_direct_gap_eV": 1.95, "sizes_of_the_largest_moments_within_atomic_spheres_μB": {"Mn": 3.18}}, "measured": ["Measured on Sr2Mn2O5 (Pbam): ordered moment 3.44 μB (for Mn, 20 K, neutron powder diffraction)."], "ground_state": {"method": "r²SCAN+U", "program": "dft", "energy_above_hull_meV_per_atom": 68, "band_gap_eV": 0.0, "magnetic_order": "antiferromagnetic"}, "notes_on_the_results": {"notes": ["The structure was relaxed as a metal's, since r²SCAN+U leaves it no gap.", "The remaining notes are on the crystal's structure and ground state.", "The crystal lies 68 meV per atom above another structure of this formula, a measured one (COD 1001352) in space group Pbam.", "The crystal comes out as a metal with its U, which suits insulators: a U favours moments, and an order of charges or orbitals that would open a gap can be missed."]}, "run_times": {"this_property": ["HSE06 single point with band energies, 2 runs (18 atoms, 64 k-points, spin-polarised): 50 s (bands at 1 k-point) and 86 s (bands at 4 k-points) on 16 vCPUs (Intel Xeon)."]}}